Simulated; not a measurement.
{"formula": "Ta2RhIrGe2", "space_group": "Pm", "property": "refractive index and optical absorption", "method": {"name": "r²SCAN by independent particles, moved to HSE06's gap, without excitons, local fields, phonons or spin–orbit coupling", "program": "dft", "known_error": "In our tests on 54 crystals with direct gaps over 1.2 eV, it missed the refractive index measured below the gap by 3% on average, while Abbe numbers were about a quarter too high, and absorption near the edge was often only half the measured."}, "notes": ["If p, d or f levels of Ir form a band edge, spin–orbit coupling mixes them, which can brighten a weak or forbidden transition, though not one that parity forbids.", "The onsets share the error of HSE06's gap. In our tests on 13 compounds of Ru, Rh or Os without moments, to which it gave under 2.3 eV, HSE06's gap was always wider than the measured one, by 0.35 eV on average.", "The remaining notes are on the crystal's structure and ground state.", "In an intermetallic compound, boride, carbide or silicide of a transition metal, the gap in r²SCAN can be too wide as well as too narrow."], "caution": "Some of these results are doubtful; see the notes after them.", "structure": {"cell": {"a": 7.299, "b": 4.214, "c": 13.975, "beta": 100.02}, "sites": [["Ta", "1a", 0, 0, 0], ["Ta", "1a", 0.2488, 0, 0.7499], ["Ta", "1a", 0.4988, 0, 0.5003], ["Ta", "1a", 0.7496, 0, 0.2487], ["Ta", "1b", 0.0012, 0.5, 0.5005], ["Ta", "1b", 0.2493, 0.5, 0.2486], ["Ta", "1b", 0.5, 0.5, 0.0006], ["Ta", "1b", 0.7513, 0.5, 0.7507], ["Rh", "1a", 0.1871, 0, 0.5628], ["Rh", "1a", 0.6875, 0, 0.0616], ["Rh", "1a", 0.9376, 0, 0.8131], ["Rh", "1b", 0.1867, 0.5, 0.0616], ["Ir", "1a", 0.4373, 0, 0.3122], ["Ir", "1b", 0.4376, 0.5, 0.8129], ["Ir", "1b", 0.6879, 0.5, 0.5627], ["Ir", "1b", 0.9373, 0.5, 0.3124], ["Ge", "1a", 0.1252, 0, 0.3758], ["Ge", "1a", 0.3742, 0, 0.1232], ["Ge", "1a", 0.6269, 0, 0.8757], ["Ge", "1a", 0.8771, 0, 0.6262], ["Ge", "1b", 0.1231, 0.5, 0.8753], ["Ge", "1b", 0.3729, 0.5, 0.6247], ["Ge", "1b", 0.6247, 0.5, 0.3749], ["Ge", "1b", 0.8743, 0.5, 0.1233]], "relaxed_in": "r²SCAN", "starting_structure": "a calculated one from the Open Quantum Materials Database"}, "values": {"refractive_index_at_long_wavelengths": 3.97, "electronic_permittivity": 15.7, "refractive_index_at_589_nm": 4.7, "birefringence_at_long_wavelengths": 0.003, "birefringence_at_589_nm": 0.007, "abbe_number": null, "onset_of_direct_absorption_at_1_per_μm_eV": 2.33, "onset_above_band_gap_eV": 0.71, "onset_of_direct_absorption_at_10_per_μm_eV": 2.61, "direct_absorption_at_589_nm_per_μm": 0.043, "efficiency_of_an_ideal_solar_cell_0.5_μm_thick_by_direct_absorption_percent": 10.9}, "ground_state": {"method": "r²SCAN", "program": "dft", "energy_above_hull_meV_per_atom": 0, "magnetic_order": "none"}, "notes_on_the_results": {"notes": ["Every transition is moved up by 0.43 eV, which makes the least direct gap 1.62 eV, as in HSE06. That is also its band gap.", "The transition across r²SCAN's least direct gap, at Γ, is forbidden or nearly so: its Kane energy 2|p|²/m is under 0.01 eV. The first transition at that point whose mean Kane energy is 1 eV or more lies 0.71 eV higher.", "Direct absorption that is under 1 per μm, but can still matter in a thick piece, begins at the least direct gap of 1.62 eV.", "The polarisations' onsets lie close together: their spread, from where one reaches 1 per μm to where all do, is 0.01 eV.", "Up to 9 eV, the mean ε₂, smoothed by 0.1 eV, has peaks of 36 at 3.7 eV and 20 at 5.8 eV.", "Light of 589 nm lies above the direct gap, so the index there is the real part of a complex one, which we haven't tested and which can change fast with the wavelength. The mean index rises by 1.0020 from 656 to 486 nm, for an Abbe number of 3.7, which doesn't count, since the crystal absorbs at or near those wavelengths.", "Sunlight (AM1.5G) offers 24.8 mA/cm² above the band gap of 1.62 eV, of which a film 500 nm thick on a mirror, with no reflection at its front, absorbs 9.1. With only the radiative loss of a perfect absorber with that gap, a film's efficiency would be 10.9%."]}, "run_times": {"this_property": ["HSE06 single point with band energies (24 atoms, 40 k-points, bands at 6 k-points): 79 s on 32 vCPUs (AMD EPYC).", "r²SCAN single point with independent-particle optics (24 atoms, 40 k-points, 341 bands, k·p interpolation between the k-points): 8.7 min on 4 vCPUs (AMD EPYC).", "r²SCAN single point with independent-particle optics (24 atoms, 40 k-points, 1 k-point for the optics, 113 empty bands): 2.4 min on 4 vCPUs (AMD EPYC).", "Together these used 86 vCPU-minutes."]}}